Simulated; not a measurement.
{"formula": "LaRh6P4", "space_group": "P-6m2", "property": "Bader charges", "method": {"name": "r²SCAN, with Bader's analysis of the density", "program": "our DFT code", "known_error": "In our tests on over 100 crystals, our DFT code's and VASP's mean charges of an element differed by 0.01 e in the median, and by about 0.3 e at most, in perchlorates, where our DFT code's match a calculation with all the electrons."}, "notes": ["Sites are numbered by element in the order of the structure's list, and are given only where an element's atoms differ by 0.05 e or more.", "A Bader charge is not an oxidation state: in a salt it's usually smaller, and in an alloy it also counts how the atoms share the space.", "Our own script averages the atoms' charges, and gives any maximum of the density on a bond between two like atoms of a non-metal or metalloid to those atoms.", "Electrons between the atoms, as in an electride, count as an atom's unless the density has a maximum there."], "values": {"mean_charges_e": {"La": 1.58, "Rh": -0.11, "P": -0.22}, "charges_of_unlike_sites_e": {"Rh1": -0.03, "Rh2": -0.2, "P1": -0.07, "P2": -0.27}, "mean_basin_volumes_Å3": {"La": 18.1, "Rh": 14.7, "P": 13.4}}, "structure": {"cell": {"a": 6.98, "c": 3.793}, "sites": [["La", "1a", 0, 0, 0], ["Rh", "3j", 0.5318, 0.4682, 0], ["Rh", "3k", 0.1992, 0.8008, 0.5], ["P", "1c", "1/3", "2/3", 0], ["P", "3k", 0.8072, 0.1928, 0.5]], "relaxed_in": "r²SCAN", "starting_structure": "a calculated one from the Alexandria database"}, "ground_state": {"method": "r²SCAN", "program": "our DFT code", "energy_above_hull_meV_per_atom": 79, "magnetic_order": "none"}, "run_times": {"this_property": ["Our DFT code, r²SCAN single point with Bader charges (11 atoms, 637 k-points): 38 s on 4 vCPUs (AMD EPYC)."]}}